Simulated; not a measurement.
{"formula": "NaAgTeSe3", "space_group": "P2_1/m", "property": "electric field gradients and quadrupole couplings", "method": {"name": "r²SCAN+rVV10", "program": "dft", "known_error": "In our tests on 74 crystals, 83 quadrupole couplings of various elements lay typically 10% from the measured ones, and within 25% four times in five, though small ones can be far off."}, "notes": ["The gradients are for atoms at rest. Vzz is the tensor's principal value of largest size. A coupling is the size of eQVzz/h, for the isotope's tabulated quadrupole moment Q (Stone, IAEA, INDC(NDS)-0833, 2021). A site's number counts its element's sites in the structure's order.", "Spin–orbit coupling is left out, which can move the gradients at and beside Te. In our tests it moved some heavy elements' by next to nothing, and Bi's in Bi₂Se₃ by over half.", "The remaining notes are on the crystal's structure and ground state.", "r²SCAN+rVV10 puts Cu's and Ag's filled d levels too high, so such a compound's gap is typically 0.6 to 1.1 eV too narrow, and can close."], "caution": "Some of these results are doubtful; see the notes after them.", "structure": {"cell": {"a": 7.357, "b": 4.072, "c": 10.696, "beta": 103.07}, "sites": [["Na", "2e", 0.1399, 0.25, 0.1607], ["Ag", "2e", 0.8806, 0.25, 0.4451], ["Te", "2e", 0.3618, 0.25, 0.8287], ["Se", "2e", 0.0034, 0.25, 0.6982], ["Se", "2e", 0.5262, 0.25, 0.318], ["Se", "2e", 0.7392, 0.25, 0.0097]], "relaxed_in": "r²SCAN+rVV10", "starting_structure": "a calculated one from the Alexandria database"}, "values": {"sites": {"Na": {"Vzz_1e21_V_per_m2": 0.25, "asymmetry": 0.95, "Vzz_axis": "at 74° to its shortest bond (to Se)", "isotope": "23Na", "quadrupole_coupling_size_MHz": 0.626, "highest_NQR_line_MHz": 0.357}, "Ag": {"Vzz_1e21_V_per_m2": -3.31, "asymmetry": 0.18}, "Te": {"Vzz_1e21_V_per_m2": -7.04, "asymmetry": 0.3}, "Se1": {"Vzz_1e21_V_per_m2": 32.2, "asymmetry": 0.55}, "Se2": {"Vzz_1e21_V_per_m2": -24.5, "asymmetry": 0.29}, "Se3": {"Vzz_1e21_V_per_m2": -8.23, "asymmetry": 0.03}}}, "ground_state": {"method": "r²SCAN+rVV10", "program": "dft", "energy_above_hull_meV_per_atom": 64, "magnetic_order": "none"}, "notes_on_the_results": {"notes": ["Where the asymmetry is near 1, Vzz's sign and axis say little."]}, "run_times": {"this_property": ["r²SCAN+rVV10 single point with electric field gradients (12 atoms, 120 k-points): 14 s on 16 vCPUs (Intel Xeon)."]}}